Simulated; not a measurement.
{"series": "Ions by the loss of NHMe from Ge(NHMe)X3, in the gas", "what_changes": "the ligand X", "about": "These values are gathered from the members' own records, and the series may have further members that aren't given here. A pair of members is compared in the methods that have both. The methods disagree on it if two put it in opposite orders, each by more than any stated margin, and it's otherwise too close to tell if one is within that margin. Signs are counted likewise. A percentage is null where the mean size is within the margin. Agreement between methods doesn't show that they're right.", "quantities": [{"quantity": "the threshold at 0 K of dissociative attachment, with the electron on what is lost, in eV", "methods_and_checks": ["A threshold is the least energy that an electron has to bring for the parts at rest, with no barrier or resonance calculated, and a negative one means that the step gives out energy. Single points in PySCF, in a triple-zeta basis with diffuse functions (quadruple zeta for CCSD(T)), on ωB97X-D3(BJ) structures, with a shared spin–orbit shift and, unless the value is vertical, zero-point energy. A member may never have been made. Each ion has the lowest form that any start reached. Other isomers weren't searched for, and may lie lower. Thresholds of attachment aren't checked against measurements."], "members": [{"member": "e⁻ + GeH3(NHMe) → GeH3 + NHMe⁻ (X = H)", "ωB97M-V": 2.84, "PBE0-D3(BJ)": 2.86, "r²SCAN-D4": 2.73, "B2GP-PLYP-D3(BJ)": 2.93, "CCSD(T)": 2.87}, {"member": "e⁻ + GeMe3(NHMe) → GeMe3 + NHMe⁻ (X = Me)", "ωB97M-V": 3.09, "PBE0-D3(BJ)": 3.07, "r²SCAN-D4": 2.96, "B2GP-PLYP-D3(BJ)": 3.15, "CCSD(T)": 3.15}, {"member": "e⁻ + GeCl3(NHMe) → GeCl3 + NHMe⁻ (X = Cl)", "ωB97M-V": 2.9, "PBE0-D3(BJ)": 2.88, "r²SCAN-D4": 2.75, "B2GP-PLYP-D3(BJ)": 2.99, "CCSD(T)": 3.02}], "agreement": {"margin": 0.05, "all methods": {"on_each_member's_sign": {"agree": 3, "disagree": 0}, "on_each_pair's_order": {"agree": 2, "disagree": 0, "too_close_to_tell": 1}}, "PBE0-D3(BJ) against ωB97M-V": {"on_each_member's_sign": {"agree": 3, "disagree": 0}, "on_each_pair's_order": {"agree": 2, "disagree": 0, "too_close_to_tell": 1}, "mean_difference": -0.00667, "mean_absolute_difference_as_percent_of_the_mean_size": 0.7, "mean_absolute_difference_in_changes_between_members_as_percent_of_their_mean_size": 16.0}, "r²SCAN-D4 against ωB97M-V": {"on_each_member's_sign": {"agree": 3, "disagree": 0}, "on_each_pair's_order": {"agree": 2, "disagree": 0, "too_close_to_tell": 1}, "mean_difference": -0.13, "mean_absolute_difference_as_percent_of_the_mean_size": 4.4, "mean_absolute_difference_in_changes_between_members_as_percent_of_their_mean_size": 16.0}, "B2GP-PLYP-D3(BJ) against ωB97M-V": {"on_each_member's_sign": {"agree": 3, "disagree": 0}, "on_each_pair's_order": {"agree": 3, "disagree": 0}, "mean_difference": 0.08, "mean_absolute_difference_as_percent_of_the_mean_size": 2.7, "mean_absolute_difference_in_changes_between_members_as_percent_of_their_mean_size": 12.0}, "CCSD(T) against ωB97M-V": {"on_each_member's_sign": {"agree": 3, "disagree": 0}, "on_each_pair's_order": {"agree": 3, "disagree": 0}, "mean_difference": 0.07, "mean_absolute_difference_as_percent_of_the_mean_size": 2.4, "mean_absolute_difference_in_changes_between_members_as_percent_of_their_mean_size": 36.0}}}, {"quantity": "the threshold at 0 K of dissociative ionisation, in eV", "methods_and_checks": ["A threshold is the least energy that an electron has to bring for the parts at rest, with no barrier or resonance calculated, and a negative one means that the step gives out energy. Single points in PySCF, in a triple-zeta basis with diffuse functions (quadruple zeta for CCSD(T)), on ωB97X-D3(BJ) structures, with a shared spin–orbit shift and, unless the value is vertical, zero-point energy. A member may never have been made. Each ion has the lowest form that any start reached. Other isomers weren't searched for, and may lie lower. The check that follows covers only the members that are marked as within it. On 16 measured thresholds of dissociative ionisation (of halomethanes, three hydrides and three carbonyls), ωB97M-V is off by a mean of 0.25 eV (2.1%), which passes the limit of 3% that was set beforehand, as do its trends."], "members": [{"member": "e⁻ + GeH3(NHMe) → GeH3⁺ + NHMe + 2 e⁻ (X = H)", "ωB97M-V": 11.13, "PBE0-D3(BJ)": 11.14, "r²SCAN-D4": 11.14, "B2GP-PLYP-D3(BJ)": 11.19, "CCSD(T)": 11.28}, {"member": "e⁻ + GeMe3(NHMe) → GeMe3⁺ + NHMe + 2 e⁻ (X = Me)", "ωB97M-V": 9.71, "PBE0-D3(BJ)": 9.6, "r²SCAN-D4": 9.57, "B2GP-PLYP-D3(BJ)": 9.76, "CCSD(T)": 9.91}, {"member": "e⁻ + GeCl3(NHMe) → GeCl3⁺ + NHMe + 2 e⁻ (X = Cl)", "ωB97M-V": 11.77, "PBE0-D3(BJ)": 11.68, "r²SCAN-D4": 11.6, "B2GP-PLYP-D3(BJ)": 11.82, "CCSD(T)": 11.89}], "agreement": {"margin": 0.05, "all methods": {"on_each_member's_sign": {"agree": 3, "disagree": 0}, "on_each_pair's_order": {"agree": 3, "disagree": 0}}, "PBE0-D3(BJ) against ωB97M-V": {"on_each_member's_sign": {"agree": 3, "disagree": 0}, "on_each_pair's_order": {"agree": 3, "disagree": 0}, "mean_difference": -0.0633, "mean_absolute_difference_as_percent_of_the_mean_size": 0.6, "mean_absolute_difference_in_changes_between_members_as_percent_of_their_mean_size": 5.8}, "r²SCAN-D4 against ωB97M-V": {"on_each_member's_sign": {"agree": 3, "disagree": 0}, "on_each_pair's_order": {"agree": 3, "disagree": 0}, "mean_difference": -0.1, "mean_absolute_difference_as_percent_of_the_mean_size": 1.0, "mean_absolute_difference_in_changes_between_members_as_percent_of_their_mean_size": 8.7}, "B2GP-PLYP-D3(BJ) against ωB97M-V": {"on_each_member's_sign": {"agree": 3, "disagree": 0}, "on_each_pair's_order": {"agree": 3, "disagree": 0}, "mean_difference": 0.0533, "mean_absolute_difference_as_percent_of_the_mean_size": 0.5, "mean_absolute_difference_in_changes_between_members_as_percent_of_their_mean_size": 0.5}, "CCSD(T) against ωB97M-V": {"on_each_member's_sign": {"agree": 3, "disagree": 0}, "on_each_pair's_order": {"agree": 3, "disagree": 0}, "mean_difference": 0.157, "mean_absolute_difference_as_percent_of_the_mean_size": 1.4, "mean_absolute_difference_in_changes_between_members_as_percent_of_their_mean_size": 3.9}}}, {"quantity": "the threshold at 0 K of dissociative attachment, with the electron on what remains, in eV", "methods_and_checks": ["A threshold is the least energy that an electron has to bring for the parts at rest, with no barrier or resonance calculated, and a negative one means that the step gives out energy. Single points in PySCF, in a triple-zeta basis with diffuse functions (quadruple zeta for CCSD(T)), on ωB97X-D3(BJ) structures, with a shared spin–orbit shift and, unless the value is vertical, zero-point energy. A member may never have been made. Each ion has the lowest form that any start reached. Other isomers weren't searched for, and may lie lower. Thresholds of attachment aren't checked against measurements."], "members": [{"member": "e⁻ + GeH3(NHMe) → GeH3⁻ + NHMe (X = H)", "ωB97M-V": 1.6, "PBE0-D3(BJ)": 1.55, "r²SCAN-D4": 1.41, "B2GP-PLYP-D3(BJ)": 1.76, "CCSD(T)": 1.7}, {"member": "e⁻ + GeMe3(NHMe) → GeMe3⁻ + NHMe (X = Me)", "ωB97M-V": 2.26, "PBE0-D3(BJ)": 2.24, "r²SCAN-D4": 2.08, "B2GP-PLYP-D3(BJ)": 2.35, "CCSD(T)": 2.32}, {"member": "e⁻ + GeCl3(NHMe) → GeCl3⁻ + NHMe (X = Cl)", "ωB97M-V": -0.59, "PBE0-D3(BJ)": -0.59, "r²SCAN-D4": -0.71, "B2GP-PLYP-D3(BJ)": -0.45, "CCSD(T)": -0.39}], "agreement": {"margin": 0.05, "all methods": {"on_each_member's_sign": {"agree": 3, "disagree": 0}, "on_each_pair's_order": {"agree": 3, "disagree": 0}}, "PBE0-D3(BJ) against ωB97M-V": {"on_each_member's_sign": {"agree": 3, "disagree": 0}, "on_each_pair's_order": {"agree": 3, "disagree": 0}, "mean_difference": -0.0233, "mean_absolute_difference_as_percent_of_the_mean_size": 1.6, "mean_absolute_difference_in_changes_between_members_as_percent_of_their_mean_size": 1.8}, "r²SCAN-D4 against ωB97M-V": {"on_each_member's_sign": {"agree": 3, "disagree": 0}, "on_each_pair's_order": {"agree": 3, "disagree": 0}, "mean_difference": -0.163, "mean_absolute_difference_as_percent_of_the_mean_size": 11.0, "mean_absolute_difference_in_changes_between_members_as_percent_of_their_mean_size": 2.5}, "B2GP-PLYP-D3(BJ) against ωB97M-V": {"on_each_member's_sign": {"agree": 3, "disagree": 0}, "on_each_pair's_order": {"agree": 3, "disagree": 0}, "mean_difference": 0.13, "mean_absolute_difference_as_percent_of_the_mean_size": 8.8, "mean_absolute_difference_in_changes_between_members_as_percent_of_their_mean_size": 2.5}, "CCSD(T) against ωB97M-V": {"on_each_member's_sign": {"agree": 3, "disagree": 0}, "on_each_pair's_order": {"agree": 3, "disagree": 0}, "mean_difference": 0.12, "mean_absolute_difference_as_percent_of_the_mean_size": 8.1, "mean_absolute_difference_in_changes_between_members_as_percent_of_their_mean_size": 4.9}}}]}